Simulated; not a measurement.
{"formula": "MgAl2Te3Se", "space_group": "P1", "property": "relaxed structure and formation energy", "method": {"name": "r²SCAN+rVV10", "program": "dft", "known_error": "On compounds with a large volume per atom in our tests, it missed measured formation enthalpies by 0.06 eV per atom and volumes by 1.7% on average. Its competing phases and elements may have used any of our builds. Put on one zero, their energies agreed within 0.13 meV per atom in nine of ten, but about one magnetic run in fifty ended in another state."}, "notes": ["A learned potential took the relaxation's first steps, and DFT finished it. No distortion of lower symmetry was looked for, except any that an order of spins or orbitals brings, so the crystal may be unstable against one.", "The values with spin–orbit coupling rest on a further run, with no atom moved. All the others leave it out.", "The hull is built from a list of measured and predicted phases of these elements, in the same method. Most of those were relaxed by a learned potential and then loosely by DFT, which in a few left the potential's cell as it was.", "A label such as Al1 counts that element's sites, in the structure's order.", "The formation energy is relative to hcp Mg, fcc Al, trigonal Te and trigonal Se.", "Our list of phases has no other structure of this formula, so none was compared.", "The gap in r²SCAN+rVV10 is typically 20 to 30% too narrow, by our tests.", "With spin–orbit coupling a gap in r²SCAN+rVV10 is usually too narrow, so it needn't be nearer the real one than the gap without."], "structure": {"cell": {"a": 6.065, "b": 6.126, "c": 7.12, "alpha": 115.15, "beta": 113.92, "gamma": 90.99}, "sites": [["Mg", "1a", 0, 0, 0], ["Al", "1a", 0.5259, 0.5261, 0.0039], ["Al", "1a", 0.7603, 0.286, 0.5198], ["Te", "1a", 0.1463, 0.1438, 0.7357], ["Te", "1a", 0.4037, 0.8854, 0.2825], ["Te", "1a", 0.9043, 0.4293, 0.2813], ["Se", "1a", 0.6249, 0.6222, 0.7473]], "relaxed_in": "r²SCAN+rVV10", "before_relaxation": {"source": "a calculated one from the Open Quantum Materials Database", "space_group": "P1", "cell": {"a": 6.141, "b": 6.193, "c": 7.198, "alpha": 115.26, "beta": 113.66, "gamma": 91.21}, "sites": [["Mg", "1a", 0, 0, 0], ["Al", "1a", 0.5229, 0.5229, 0.0016], ["Al", "1a", 0.7584, 0.2818, 0.5185], ["Te", "1a", 0.1435, 0.1396, 0.7314], ["Te", "1a", 0.4001, 0.8825, 0.2805], ["Te", "1a", 0.8995, 0.4274, 0.2793], ["Se", "1a", 0.6259, 0.6199, 0.7473]]}}, "values": {"formation_energy_eV_per_atom": -0.794, "energy_above_hull_meV_per_atom": 10, "cohesive_energy_eV_per_atom": 3.58, "band_gap_eV": 2.56, "gap_is_direct": false, "least_direct_gap_eV": 2.59, "density_g_per_cm3": 4.21, "volume_Å3_per_atom": 30.44, "magnetic_order": "none", "formation_energy_with_spin_orbit_eV_per_atom": -0.786, "band_gap_with_spin_orbit_eV": 2.37, "least_direct_gap_with_spin_orbit_eV": 2.37, "dimensions_of_bonding": 3, "is_polar": true, "nearest_neighbours_Å": {"Al–Se": 2.42, "Mg–Se": 2.59, "Al–Te": 2.62}, "neighbours": {"Mg": "1 Se at 2.59 Å and 3 Te (2 at 2.79 and 1 at 2.80 Å) [MgSeTe₃ tetrahedron, angles 103 to 113°]", "Al1 and Al2": "1 Se at 2.42 Å and 3 Te at 2.62 to 2.63 Å [AlSeTe₃ tetrahedron, angles 102 to 119°]", "Te1, Te2 and Te3": "2 Al at 2.62 to 2.63 Å and 1 Mg at 2.79 to 2.80 Å", "Se": "2 Al at 2.42 Å and 1 Mg at 2.59 Å"}, "shortest_distances_of_other_pairs_Å": {"Al–Al": 3.98, "Mg–Al": 4.0}, "lowest_mixture_of_other_formulas": [{"formula": "MgAl2Te4", "space_group": "I-4", "share_of_atoms": 0.75, "formation_energy_eV_per_atom": -0.688, "structure_is_by_analogy": true}, {"formula": "MgAl2Se4", "space_group": "I-4", "share_of_atoms": 0.25, "formation_energy_eV_per_atom": -1.151, "structure_is_by_analogy": true}], "energy_above_that_mixture_meV_per_atom": 10}, "notes_on_the_results": {"notes": ["Through its 3 Te and 1 Se, Mg shares corners with 8 Al. Through its 3 Te and 1 Se, each Al shares corners with 4 Mg and 4 Al (Al–Se/Te–Al 108 to 111°).", "No moments survive from a start with parallel spins.", "The band gap is indirect, from a point near k = (0.28, −0.05, 0.16) to Γ. The least direct gap lies at Γ. Here k is in the reciprocal axes of the conventional cell."]}, "run_times": {"relaxation_and_ground_state": ["The learned potential PET-MAD, first guess at the structure, which DFT may not use (7 atoms): 11 s on 4 vCPUs (AMD EPYC).", "r²SCAN+rVV10 single point, 2 runs (7 atoms): 12 s (36 k-points) and 15 s (48 k-points, spin-polarised) on 4 vCPUs (AMD EPYC).", "r²SCAN+rVV10 single point (7 atoms, 180 k-points): 9 s on 16 vCPUs (AMD EPYC).", "r²SCAN+rVV10 relaxation (7 atoms, 48 k-points, 5 steps): 11 s on 16 vCPUs (AMD EPYC).", "r²SCAN+rVV10 single point with band energies, 2 runs (7 atoms, 48 k-points): 11 s (bands at 82 k-points) and 14 s (bands at 197 k-points) on 16 vCPUs (AMD EPYC).", "r²SCAN+rVV10 single point with band energies (7 atoms, 48 k-points, bands at 30 k-points): 11 s on 4 vCPUs (AMD EPYC).", "r²SCAN+rVV10+SOC single point with band energies, 2 runs (7 atoms, 36 k-points): 11 s (bands at 12 k-points) and 16 s (with a search for the band edges over many further k-points) on 16 vCPUs (AMD EPYC).", "Together these used 22 vCPU-minutes."]}}